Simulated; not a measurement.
{"material": "amorphous SiO₂/largely crystalline HfO₂ with an oxide layer of 50% Ga and 50% Li", "family": "dipole layers between amorphous silica and largely crystalline hafnia", "design": {"dopant": "Li", "codopant": "Ga", "share": 50}, "added_cations_1e14_per_cm2": {"Ga": 3.63, "Li": 3.63}, "method": "Learned potentials made this structure. NEP89 quenched the two films, and PET-MAD relaxed them, and then, with every mass set to 25 u, melted the middle of the stack at 5000 K, held it at 3200 K for 4.5 ps, cooled it to 1400 K in 9 ps and then to 100 K, and relaxed it. r²SCAN at 500 eV (PAW, Γ point, dipole correction) then relaxed it for up to 12 steps, towards 0.12 eV/Å. Atoms tagged 0 stayed where the potentials put them, and those tagged 2 moved as one body. The undoped stacks' and crystalline oxides' values were calculated beforehand in the DFT code, with the same PAW files. A threshold shift is the vacuum step of a blank, which is the same stack with a layer of HfO₂, less this stack's.", "check_against_measurements": "This method missed its check: for six elements, differences between mean shifts were 0.32 V off, where 0.25 was allowed and predicting no change gives 0.44. That supports a large change's direction, and not its size. The other quantities are unchecked. No measured shift was compared for Ga. No measured shift was compared for Li.", "limits": "There is no silicon channel, gate metal or fixed charge, and the layer was put at the interface by hand. The potentials have no explicit long-range electrostatics. PET-MAD's energies favour large dipoles more than r²SCAN's do, so it probably exaggerates differences between layers. The slab's free faces can set its gap. The melt's height is fixed by an assumed volume for each oxide, which the added thickness mostly repeats.", "note": "This is one small glass. Its step scatters from glass to glass by 0.6 to 1.2 V, depending on the layer, so only the mean of many is a prediction. A state's shares are as the DFT code divides it among the atoms, and another division would give other shares.", "zero_of_the_shifts": "The blank only adds HfO₂ to HfO₂, which should shift nothing, yet its vacuum step lies 0.26 ± 0.05 V from that of the stack with no layer, for an unknown cause. So the zero of these shifts is unsure by about that much, and those from the blank were mostly more negative than the measured ones.", "threshold_shift_of_all_cells_V": {"mean": -0.603, "standard_error": 0.082, "cells": 127, "mean_from_the_stack_with_no_layer": -0.336}, "r2SCAN": {"vacuum_step_hafnia_less_silica_eV": -0.707, "slab_gap_eV": 3.839, "highest_filled_state_shares": {"O": 0.92, "Si": 0.05, "Hf": 0.0, "Li": 0.02, "Ga": 0.0}, "lowest_empty_state_shares": {"O": 0.44, "Si": 0.0, "Hf": 0.51, "Li": 0.0, "Ga": 0.05}, "threshold_shift_V": -0.067, "largest_force_left_eV_per_angstrom": 0.058, "dopants": {"Ga": {"effective_coordination_number": 4.37, "oxygen_bond_angstrom": 1.907, "share_of_its_oxygens_on_Si": 0.25, "share_of_its_oxygens_on_Hf": 0.75}, "Li": {"effective_coordination_number": 2.6, "oxygen_bond_angstrom": 1.935, "share_of_its_oxygens_on_Si": 0.7, "share_of_its_oxygens_on_Hf": 0.4}}, "Si_O_Si_bridges": 41, "oxygens_on_one_Si": 14, "O_O_bonds": 0}, "structure_from_the_learned_potentials": {"cell_angstrom": [10.5, 10.5, 28.0], "elements": "O O O O O O Si O O O O Si O Si O O O O O O Si Si O O O Si O O Si Si O O Si O O O Si Si O O O Si O Si O Si O O O O O Si Si Si O O Si Si O Si O Si O Si O O O Si O O O Si O O O Hf O O O Hf Hf Hf O O O Hf Hf O O O O O O O O O O O Hf O O Hf O Hf O Hf O O Hf Hf O O Hf O O Hf Hf Hf O O O O O Hf Hf Hf O O O O O O Hf O O O Hf Hf O O Hf Hf O O Li Ga O Li O Ga O O Ga O O Li Ga Li O O", "tags": "1000110101101101010001000110101111010011010010111001100011011011001000101211222212112122121222211111122121122121211221122221211112122112111222121111111111111111", "positions_angstrom": [[0.245, 5.441, 15.435], [0.661, 9.747, 8.17], [6.392, 0.08, 5.905], [7.056, 6.276, 7.795], [1.92, 8.991, 10.436], [6.561, 4.473, 9.707], [3.548, 4.322, 8.417], [1.693, 0.428, 14.616], [1.014, 5.761, 5.547], [8.158, 7.535, 14.783], [5.89, 8.479, 13.045], [2.032, 4.522, 5.846], [0.504, 0.726, 10.195], [7.758, 8.99, 9.562], [0.21, 8.219, 6.052], [8.813, 2.157, 9.472], [8.786, 9.761, 6.895], [3.58, 5.33, 9.623], [6.623, 9.384, 8.319], [3.448, 2.837, 9.064], [7.683, 5.137, 8.726], [2.875, 8.492, 11.657], [4.848, 4.446, 7.448], [6.923, 8.059, 5.97], [3.56, 4.6, 5.194], [9.889, 6.765, 9.406], [2.285, 7.125, 12.284], [0.083, 6.417, 7.958], [1.514, 10.194, 9.457], [8.781, 2.547, 7.919], [6.804, 8.166, 10.55], [0.696, 5.109, 12.846], [3.146, 0.238, 13.946], [10.428, 7.621, 13.325], [0.452, 0.403, 5.792], [8.587, 9.352, 12.873], [10.4, 6.648, 6.348], [6.131, 1.59, 6.472], [0.272, 6.797, 10.749], [7.584, 3.928, 12.106], [1.228, 3.154, 5.397], [0.471, 4.312, 14.29], [7.602, 1.926, 7.032], [0.953, 1.858, 6.358], [9.038, 8.132, 9.108], [5.069, 4.354, 5.841], [8.756, 5.691, 9.782], [6.281, 1.047, 12.286], [9.268, 1.536, 11.979], [2.431, 1.623, 6.968], [10.278, 2.245, 7.412], [9.231, 8.478, 14.081], [9.407, 1.033, 10.481], [3.51, 1.493, 8.16], [5.62, 2.829, 5.52], [5.017, 1.381, 7.626], [5.756, 7.646, 11.68], [6.31, 4.501, 11.316], [8.871, 6.285, 5.862], [0.709, 6.652, 12.322], [4.329, 8.136, 10.968], [7.275, 6.494, 6.203], [5.847, 6.02, 11.802], [5.204, 2.187, 12.768], [2.263, 4.556, 7.458], [8.531, 4.134, 7.787], [8.374, 10.314, 10.187], [10.399, 9.663, 6.724], [6.222, 5.468, 5.448], [3.064, 0.186, 8.969], [9.59, 3.424, 14.196], [7.186, 9.444, 6.784], [9.527, 1.003, 17.097], [4.071, 10.305, 22.794], [2.1, 1.538, 17.053], [9.333, 7.94, 18.678], [9.307, 2.659, 20.792], [7.567, 7.865, 22.748], [7.573, 10.308, 22.796], [5.818, 3.906, 22.376], [5.989, 2.534, 18.683], [7.57, 1.248, 21.271], [7.55, 0.646, 14.626], [7.551, 1.262, 19.174], [4.069, 2.612, 22.743], [0.723, 10.451, 16.34], [4.073, 6.493, 21.27], [9.32, 0.129, 20.982], [2.316, 6.744, 17.13], [4.068, 5.056, 22.802], [0.624, 1.616, 19.244], [2.313, 2.652, 20.791], [0.574, 5.052, 22.806], [9.315, 7.906, 20.79], [5.822, 0.13, 20.979], [2.454, 4.11, 17.779], [7.877, 9.076, 17.928], [3.052, 9.666, 12.718], [0.659, 5.461, 17.407], [7.389, 6.792, 19.123], [4.449, 2.233, 16.427], [5.823, 9.158, 22.368], [5.816, 2.656, 20.788], [4.094, 5.779, 17.406], [7.568, 5.057, 22.806], [9.304, 2.377, 18.659], [10.261, 3.8, 17.781], [0.564, 2.61, 22.746], [9.317, 3.907, 22.38], [5.867, 8.399, 18.538], [5.822, 5.377, 20.986], [5.417, 4.319, 17.962], [7.57, 6.496, 21.276], [4.014, 6.742, 19.179], [5.86, 10.246, 17.35], [2.324, 9.154, 22.369], [0.574, 6.49, 21.274], [7.701, 0.291, 16.603], [4.225, 10.332, 15.074], [2.329, 7.902, 20.784], [7.563, 2.614, 22.749], [4.077, 7.863, 22.742], [9.322, 5.38, 20.994], [2.266, 8.191, 18.571], [4.07, 1.244, 21.268], [8.175, 2.44, 13.298], [0.65, 6.693, 19.151], [4.012, 9.299, 18.716], [9.847, 9.425, 15.307], [0.579, 7.861, 22.74], [9.271, 6.362, 17.429], [2.322, 5.374, 20.984], [9.321, 9.159, 22.374], [7.752, 3.816, 18.887], [0.363, 9.13, 18.211], [0.572, 10.301, 22.799], [5.854, 3.651, 15.82], [3.915, 0.239, 17.048], [7.005, 2.22, 16.843], [2.318, 0.126, 20.98], [0.569, 1.242, 21.273], [2.32, 3.906, 22.376], [4.143, 4.711, 15.628], [5.823, 7.905, 20.784], [3.393, 4.754, 11.28], [2.254, 2.444, 18.788], [4.057, 1.646, 19.041], [6.525, 7.068, 15.358], [5.45, 7.241, 16.994], [7.656, 5.352, 17.914], [6.092, 2.89, 13.988], [1.739, 3.411, 14.672], [2.825, 3.144, 16.082], [7.195, 5.121, 16.118], [2.375, 9.413, 16.858], [8.855, 6.005, 15.497], [6.934, 10.005, 13.22], [4.76, 9.057, 9.269], [3.766, 1.619, 13.206], [5.041, 3.467, 11.712]]}, "structure_after_r2SCAN": {"cell_angstrom": [10.5, 10.5, 28.0], "elements": "O O O O O O Si O O O O Si O Si O O O O O O Si Si O O O Si O O Si Si O O Si O O O Si Si O O O Si O Si O Si O O O O O Si Si Si O O Si Si O Si O Si O Si O O O Si O O O Si O O O Hf O O O Hf Hf Hf O O O Hf Hf O O O O O O O O O O O Hf O O Hf O Hf O Hf O O Hf Hf O O Hf O O Hf Hf Hf O O O O O Hf Hf Hf O O O O O O Hf O O O Hf Hf O O Hf Hf O O Li Ga O Li O Ga O O Ga O O Li Ga Li O O", "tags": "1000110101101101010001000110101111010011010010111001100011011011001000101211222212112122121222211111122121122121211221122221211112122112111222121111111111111111", "positions_angstrom": [[0.204, 5.628, 15.219], [0.661, 9.747, 8.17], [6.392, 0.08, 5.905], [7.056, 6.276, 7.795], [1.929, 9.027, 10.444], [6.542, 4.494, 9.674], [3.548, 4.322, 8.417], [1.646, 0.671, 14.417], [1.014, 5.761, 5.547], [8.202, 7.711, 14.586], [5.919, 8.535, 13.041], [2.032, 4.522, 5.846], [0.511, 0.763, 10.185], [7.767, 9.018, 9.546], [0.21, 8.219, 6.052], [8.817, 2.2, 9.476], [8.786, 9.761, 6.895], [3.578, 5.345, 9.606], [6.623, 9.384, 8.319], [3.448, 2.837, 9.064], [7.683, 5.137, 8.726], [2.895, 8.522, 11.648], [4.848, 4.446, 7.448], [6.923, 8.059, 5.97], [3.56, 4.6, 5.194], [9.866, 6.787, 9.369], [2.325, 7.117, 12.214], [0.083, 6.417, 7.958], [1.509, 10.214, 9.457], [8.781, 2.547, 7.919], [6.843, 8.209, 10.564], [0.59, 5.183, 12.669], [3.101, 0.394, 13.814], [10.476, 7.769, 13.142], [0.452, 0.403, 5.792], [8.61, 9.499, 12.703], [10.4, 6.648, 6.348], [6.131, 1.59, 6.472], [0.318, 6.875, 10.638], [7.564, 4.01, 12.074], [1.228, 3.154, 5.397], [0.419, 4.44, 14.135], [7.602, 1.926, 7.032], [0.953, 1.858, 6.358], [9.008, 8.135, 9.048], [5.069, 4.354, 5.841], [8.748, 5.714, 9.783], [6.272, 1.103, 12.162], [9.258, 1.602, 11.957], [2.431, 1.623, 6.968], [10.278, 2.245, 7.412], [9.293, 8.633, 13.898], [9.415, 1.069, 10.469], [3.51, 1.493, 8.16], [5.62, 2.829, 5.52], [5.017, 1.381, 7.626], [5.774, 7.706, 11.671], [6.29, 4.568, 11.273], [8.871, 6.285, 5.862], [0.726, 6.727, 12.204], [4.358, 8.208, 10.956], [7.275, 6.494, 6.203], [5.844, 6.081, 11.782], [5.184, 2.237, 12.624], [2.263, 4.556, 7.458], [8.531, 4.134, 7.787], [8.404, 10.35, 10.12], [10.399, 9.663, 6.724], [6.222, 5.468, 5.448], [3.064, 0.186, 8.969], [9.562, 3.521, 14.132], [7.186, 9.444, 6.784], [9.45, 1.306, 16.861], [3.978, 10.653, 22.543], [2.048, 1.86, 16.834], [9.244, 8.233, 18.424], [9.214, 3.006, 20.541], [7.474, 8.213, 22.497], [7.48, 10.656, 22.545], [5.726, 4.254, 22.125], [5.874, 2.872, 18.412], [7.477, 1.596, 21.02], [7.528, 0.756, 14.52], [7.465, 1.595, 18.9], [3.976, 2.96, 22.492], [0.64, 10.739, 16.133], [3.98, 6.84, 21.019], [9.227, 0.476, 20.731], [2.244, 7.065, 16.882], [3.975, 5.403, 22.551], [0.536, 1.929, 18.997], [2.22, 3.0, 20.54], [0.481, 5.4, 22.555], [9.222, 8.254, 20.54], [5.729, 0.477, 20.728], [2.391, 4.447, 17.561], [7.782, 9.383, 17.703], [3.05, 9.656, 12.747], [0.6, 5.774, 17.177], [7.297, 7.113, 18.875], [4.439, 2.585, 16.359], [5.73, 9.505, 22.117], [5.723, 3.004, 20.537], [4.044, 6.142, 17.128], [7.476, 5.405, 22.555], [9.226, 2.714, 18.415], [10.236, 4.107, 17.572], [0.471, 2.958, 22.496], [9.224, 4.255, 22.13], [5.752, 8.723, 18.337], [5.729, 5.724, 20.735], [5.375, 4.702, 17.723], [7.477, 6.843, 21.025], [3.952, 7.073, 18.916], [5.756, 10.65, 17.308], [2.231, 9.502, 22.118], [0.481, 6.837, 21.023], [7.58, 0.63, 16.528], [4.195, 10.639, 14.972], [2.236, 8.249, 20.533], [7.47, 2.962, 22.498], [3.984, 8.211, 22.491], [9.229, 5.728, 20.743], [2.171, 8.501, 18.338], [3.977, 1.591, 21.018], [8.154, 2.515, 13.245], [0.566, 7.021, 18.907], [3.902, 9.618, 18.542], [9.966, 9.557, 15.082], [0.486, 8.208, 22.49], [9.196, 6.636, 17.193], [2.229, 5.722, 20.733], [9.228, 9.507, 22.123], [7.672, 4.138, 18.64], [0.26, 9.442, 17.984], [0.479, 10.649, 22.548], [5.796, 3.967, 15.57], [3.816, 0.568, 16.92], [6.966, 2.585, 16.595], [2.225, 0.474, 20.729], [0.476, 1.59, 21.022], [2.227, 4.254, 22.125], [4.076, 5.005, 15.381], [5.73, 8.253, 20.533], [3.354, 4.796, 11.263], [2.153, 2.785, 18.562], [3.945, 1.978, 18.84], [6.504, 7.371, 15.083], [5.375, 7.618, 16.731], [7.542, 5.67, 17.669], [6.018, 2.936, 13.872], [1.741, 3.606, 14.468], [2.801, 3.452, 15.909], [7.11, 5.436, 15.857], [2.297, 9.735, 16.68], [8.812, 6.175, 15.28], [6.954, 10.092, 13.122], [4.725, 9.106, 9.237], [3.713, 1.682, 12.939], [5.021, 3.541, 11.612]]}, "run_times": ["melt and quench of 2 cells with the learned potential PET-MAD, 64 runs (160 atoms): 3,092 to 6,317 s each on 4 vCPUs (AMD EPYC, Intel Xeon).", "r²SCAN relaxation, 128 runs (160 atoms): 94 to 675 s each on 16 vCPUs (AMD EPYC, Intel Xeon).", "HSE06 single point, 4 runs (160 atoms): 408 to 799 s each on 16 vCPUs (AMD EPYC, Intel Xeon)."]}